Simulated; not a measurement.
{"formula": "LiBaYS3", "space_group": "Cmcm", "property": "refractive index and optical absorption", "method": {"name": "r²SCAN by independent particles, moved to HSE06's gap, without excitons, local fields, phonons or spin–orbit coupling", "program": "dft", "known_error": "In our tests on 54 crystals with direct gaps over 1.2 eV, it missed the refractive index measured below the gap by 3% on average, while Abbe numbers were about a quarter too high, and absorption near the edge was often only half the measured."}, "notes": ["The onsets share the error of HSE06's gap. In our tests on 150 semiconductors to which it gave 1 to 4 eV, HSE06 missed the measured gap by 0.3 eV on average, and was up to about 1 eV too narrow in ionic ones.", "Coordinates of k are in the reciprocal axes of the conventional cell.", "The remaining notes are on the crystal's structure and ground state.", "The gap in r²SCAN is typically 20 to 30% too narrow, by our tests."], "structure": {"cell": {"a": 4.094, "b": 13.51, "c": 10.293}, "sites": [["Li", "4c", 0, 0.4708, 0.25], ["Ba", "4c", 0, 0.7448, 0.25], ["Y", "4a", 0, 0, 0], ["S", "4c", 0, 0.066, 0.25], ["S", "8f", 0, 0.3699, 0.0611]], "relaxed_in": "r²SCAN", "starting_structure": "a calculated one, made by putting other elements into a structure from the Materials Project or the Crystallography Open Database and relaxing it with the learned potential PET-OMat"}, "values": {"refractive_index_at_long_wavelengths": 2.24, "electronic_permittivity": 5.02, "refractive_index_at_589_nm": 2.34, "refractive_index_at_589_nm_by_polarisation": {"along a": 2.38, "along b": 2.32, "along c": 2.33}, "birefringence_at_long_wavelengths": 0.051, "birefringence_at_589_nm": 0.065, "abbe_number": 16, "onset_of_direct_absorption_at_1_per_μm_eV": 3.31, "onset_above_band_gap_eV": 0.54, "onset_of_direct_absorption_at_10_per_μm_eV": 4.31, "direct_absorption_at_589_nm_per_μm": 0, "efficiency_of_an_ideal_solar_cell_0.5_μm_thick_by_direct_absorption_percent": 2.1}, "ground_state": {"method": "r²SCAN", "program": "dft", "energy_above_hull_meV_per_atom": 0, "magnetic_order": "none"}, "notes_on_the_results": {"notes": ["Every transition is moved up by 0.53 eV, which makes the least direct gap 2.94 eV, as in HSE06. The band gap in HSE06 is 2.77 eV, and without phonons nothing is absorbed between the two.", "The transition across r²SCAN's least direct gap, at the zone-boundary point k = (0, 1, 0), is weak: its Kane energy 2|p|²/m is 0.14 eV, as a mean over polarisations (0.00 along a, 0.00 along b and 0.42 along c). The first transition at that point whose mean Kane energy is 1 eV or more lies 0.76 eV higher.", "Direct absorption that is under 1 per μm, but can still matter in a thick piece, begins at the least direct gap of 2.94 eV.", "Some polarisation reaches 1 per μm at 3.28 eV, and at 3.56 eV all of them do, a spread of 0.28 eV. By axis, it is first reached at 3.28 eV along a, 3.56 eV along b and 3.43 eV along c.", "Up to 10 eV, the mean ε₂, smoothed by 0.1 eV, has peaks of 7.8 at 5.2 eV and 8.7 at 6.9 eV.", "Sunlight (AM1.5G) offers 3.3 mA/cm² above the band gap of 2.77 eV, of which a film 500 nm thick on a mirror, with no reflection at its front, absorbs 0.9 by direct transitions. With only the radiative loss of a perfect absorber with that gap, a film's efficiency would be 2.1%."]}, "run_times": {"this_property": ["HSE06 single point with band energies (12 atoms, 48 k-points, bands at 1 k-point): 20 s on 16 vCPUs (Intel Xeon).", "r²SCAN single point with independent-particle optics (12 atoms, 81 k-points, 115 bands, k·p interpolation between the k-points): 68 s on 4 vCPUs (Intel Xeon).", "r²SCAN single point with independent-particle optics (12 atoms, 81 k-points, 1 k-point for the optics, 41 empty bands): 28 s on 4 vCPUs (Intel Xeon).", "Together these used 12 vCPU-minutes."]}}